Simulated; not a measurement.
{"formula": "YAuBi2", "space_group": "P4/nmm", "property": "optical response and colour of a metal", "method": {"name": "r²SCAN+rVV10", "program": "dft", "known_error": "In our tests on 21 metals, its reflectance near 633 nm missed the measured one by 4 percentage points in the median, but by 19 to 28 in copper, TiN and AuAl₂, and in an earlier test by 38 in VN."}, "notes": ["The spectrum is that of independent particles, without local fields or spin–orbit coupling. The free electrons' damping isn't calculated, but taken as 0.1 eV. The transitions between bands are smeared by 0.1 eV, and their lifetimes, which would smooth peaks and dips, are left out.", "A reflectance is a flat surface's at normal incidence, and the colour is that of its mirror reflection in daylight. They and ε are means over polarisations. The film is free-standing and has that mean ε, and the sunlight is AM1.5G. The sphere is far smaller than the wavelength, and a value for a range is a mean over photon energy.", "r²SCAN+rVV10 puts the filled d bands of Au too high, so any transitions from them begin too low, in a true metal by some tenths of an eV.", "The lowest plasmon is taken as the first energy at which ε₁ rises through zero with an ε₂ under 2, or under 5 if that zero is sharp. The strongest peak of energy loss can lie far higher. Over 8 eV ε₁ often grazes zero, so the plasmon can be many eV wide, and another zero could have counted. Its energy hasn't been tested against measurement."], "structure": {"origin_choice": 2, "cell": {"a": 4.589, "c": 9.743}, "sites": [["Y", "2c", 0.25, 0.25, 0.2323], ["Au", "2a", 0.75, 0.25, 0], ["Bi", "2b", 0.75, 0.25, 0.5], ["Bi", "2c", 0.25, 0.25, 0.8062]], "relaxed_in": "r²SCAN+rVV10", "starting_structure": "a calculated one from the Alexandria database"}, "values": {"unscreened_plasma_energy_of_free_electrons_eV": 4.71, "least_unscreened_plasma_energy_over_polarisations_eV": 3.56, "polarisation_of_plasmon_and_onset": "across c", "lowest_plasmon_eV": 12.65, "interband_onset_eV": null, "reflectance_percent": {"450 nm": 64, "550 nm": 68, "633 nm": 66, "650 nm": 65}, "permittivity_at_633_nm": {"ε1": -7.7, "ε2": 30}, "interband_ε2": {"0.5 eV": 86, "0.75 eV": 42, "1 eV": 31, "1.25 eV": 35, "1.5 eV": 33, "2 eV": 29, "3 eV": 13, "5 eV": 6.8}, "plasmonic_quality_−ε1/ε2_at_633_nm": 0.26, "colour_CIELAB": {"L*": 85, "a*": -2, "b*": 3, "C*": 3}, "sunlight_absorbed_by_an_opaque_piece_percent": 34, "daylight_through_a_10_nm_film_percent": 16, "width_of_hyperbolic_range_eV": 0.0, "absorption_of_a_small_sphere_in_water_um2_per_um3": {"400 to 700 nm": 13, "700 to 1350 nm": 3.6}, "mean_interband_ε2_from_800_to_2500_nm": 40}, "ground_state": {"method": "r²SCAN+rVV10", "program": "dft", "energy_above_hull_meV_per_atom": 62, "magnetic_order": "none"}, "notes_on_the_results": {"notes": ["The free electrons' plasma energy is 4.71 eV (5.2 across c and 3.6 along c). The plasmon is given for light polarised across c, where the crystal conducts best. With the transitions between bands, the lowest plasmon lies at 12.65 eV, where that polarisation's ε₁ rises through zero and ε₂, with the free electrons' part, is 0.77.", "For light polarised across c, the ε₂ of the transitions between bands is already over 1 at 0.3 eV, the lowest energy that is looked at, so no onset is given. A clear window, in which it stays under 1 just above the plasmon, is looked for only where the plasmon lies under 5 eV.", "At 633 nm, by axis, ε is −14 + 29i across c and 4.5 + 32i along c. Depending on the polarisation, it reflects 69% across c and 59% along c, a contrast of 10 points.", "The absorption of a small sphere of it in water has no strong, clear peak between 0.5 and 5 eV, but rises to 78 μm² per μm³ by 5 eV. The sphere's plasmon needs ε₁ near −3.5 and a small ε₂.", "From 0.68 eV to 2.17 eV, ε₁ is negative for one polarisation and positive for another. But to count as hyperbolic it has to be larger in size than ε₂ in both, and no such range is 0.05 eV wide. Within that stretch it comes nearest at 0.88 eV, where ε is −38 + 44i across c and 16 + 19i along c."]}, "run_times": {"this_property": ["r²SCAN+rVV10 single point with independent-particle optics (8 atoms, 294 k-points, 147-point k-mesh for the optics, 129 bands, k·p interpolation between the k-points): 1.7 min on 4 vCPUs (Intel Xeon)."]}}